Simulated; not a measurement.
{"formula": "CoVO3", "space_group": "P-1", "property": "altermagnetism and spin splitting", "method": {"name": "r²SCAN+U (U = 2.3 eV on Co and 1 eV on V)", "program": "dft", "known_error": "Its classing of a given order agreed with a second analysis for all 137 antiferromagnets in our tests, so it is as sure as the calculated order and structure."}, "notes": ["In the calculated order, spins are opposed in all of the V–V pairs at 2.86 Å and in all of the Co–V pairs at 2.88 Å. The real crystal's pattern can be another.", "The remaining notes are on the crystal's structure and ground state.", "In our tests on oxides, the gap in r²SCAN with a U missed measured ones by 0.5 eV on average, and was about as often too wide as too narrow.", "r²SCAN+U can choose the wrong magnetic order, or give one to a crystal that really has none."], "values": {"is_altermagnet": false, "largest_spin_moment_within_a_sphere_μB": 2.53}, "structure": {"cell": {"a": 4.921, "b": 5.04, "c": 5.415, "alpha": 62.44, "beta": 89.76, "gamma": 61.57}, "sites": [["Co", "2i", 0.1501, 0.2126, 0.4295], ["V", "2i", 0.3553, 0.7841, 0.0524], ["O", "2i", 0.0738, 0.7111, 0.2341], ["O", "2i", 0.2696, 0.6685, 0.7652], ["O", "2i", 0.4648, 0.9857, 0.2386]], "relaxed_in": "r²SCAN+U (U = 2.3 eV on Co and 1 eV on V)", "starting_structure": "a calculated one from the Materials Project"}, "ground_state": {"method": "r²SCAN+U", "program": "dft", "energy_above_hull_meV_per_atom": 15, "magnetic_order": "antiferromagnetic"}, "notes_on_the_results": {"notes": ["It isn't an altermagnet, since a translation takes one spin's atoms to the other's, which makes the two spins' bands the same at every k-point. None of the orders that were searched is one.", "The remaining notes are on the crystal's structure and ground state.", "The crystal's relaxation began in space group P1 with 10 atoms in the primitive cell, and ended within 0.03 Å of the higher symmetry of space group P-1."]}}